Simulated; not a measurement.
{"formula": "CsRbAgBi", "space_group": "Ama2", "property": "spin–orbit splittings at the band edges", "method": {"name": "r²SCAN with spin–orbit coupling", "program": "dft", "known_error": "In our tests on 11 semiconductors with no atom heavier than tellurium, r²SCAN's split-off energies were typically 5% under the measured ones (in Carrier and Wei, arXiv:cond-mat/0403409), while its gaps are usually too narrow, and its spin splittings have had only one test against measurement (Sakano et al., arXiv:1205.3005)."}, "notes": ["The bands, and so the gap, were made self-consistent with spin–orbit coupling, with no atom moved.", "Coordinates of k are in the reciprocal axes of the conventional cell.", "The remaining notes are on the crystal's structure and ground state.", "The gap in r²SCAN+rVV10 is typically 20 to 30% too narrow, by our tests.", "With spin–orbit coupling a gap in r²SCAN+rVV10 is usually too narrow, so it needn't be nearer the real one than the gap without."], "caution": "The crystal's structure or ground state is in some doubt; see the notes after the results.", "values": {"r²SCAN_gap_without_the_coupling_eV": 1.22, "r²SCAN_gap_with_the_coupling_eV": 0.94, "valence_top_at": "near k = (0.38, 0.44, 0)", "conduction_bottom_at": "near k = (0, 0.01, 0)", "valence_spin_splitting_meV": 45, "conduction_spin_splitting_meV": 5, "conduction_spin_splitting_coefficient_α_eV_Å": 0.35}, "structure": {"cell": {"a": 6.735, "b": 8.498, "c": 11.374}, "sites": [["Cs", "4b", 0.25, 0.1574, 0], ["Rb", "4b", 0.25, 0.1587, 0.3379], ["Ag", "4a", 0, 0, 0.6764], ["Bi", "4b", 0.25, 0.2582, 0.6675]], "relaxed_in": "r²SCAN+rVV10", "starting_structure": "a calculated one from the Open Quantum Materials Database"}, "ground_state": {"method": "r²SCAN+rVV10", "program": "dft", "energy_above_hull_meV_per_atom": 10, "magnetic_order": "none"}, "notes_on_the_results": {"notes": ["Without the coupling, neither edge is a threefold level that lies clear of the other bands, so no split-off energy is given.", "Spins at the valence edge: the band's two branches lie 45 meV apart. The edge is a valley away from the k-points at which time reversal makes them meet, so it has no linear coefficient. Of such points the band comes nearest to the edge at the zone-boundary point k = (0.5, 0.5, 0.5), 64 meV lower, near which its branches part by 2αk, with α of 0.53 eV Å roughly across [0 1 −3] and next to nothing along it.", "Spins at the conduction edge: the band's two branches lie 5.3 meV apart. The edge lies 0.008 Å⁻¹ from Γ, where time reversal makes them meet, and 1.3 meV lower than the band there. Near Γ they part by 2αk, with a linear coefficient α of 0.35 eV Å along [0 1 0], 0.12 along [1 0 0], and next to nothing at right angles to both. The spins keep mostly to one axis, along [1 0 0]. Their component along it makes up 90% of their squared length, with each direction of k weighted by its splitting squared. Rashba's pattern makes up 79% of the spins' squared length, with the same weights.", "The remaining notes are on the crystal's structure and ground state.", "The crystal lies 10 meV per atom above another structure of this formula, one from OQMD in space group P2_1/m."]}, "run_times": {"this_property": ["r²SCAN single point, 2 runs (8 atoms): 15 s (36 k-points) and 46 s (144 k-points) on 4 vCPUs (Intel Xeon).", "r²SCAN single point with band energies, 3 runs (8 atoms, 36 k-points): from 16 s (bands at 12 k-points) to 59 s (bands at 59 k-points) on 4 vCPUs (Intel Xeon), summing to 98 s.", "r²SCAN+SOC single point with band energies (8 atoms, 36 k-points, with a search for the band edges over many further k-points): 89 s on 16 vCPUs (Intel Xeon).", "Together these used 34 vCPU-minutes."]}}